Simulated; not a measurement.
{"formula": "Sc4CoAu3", "space_group": "P4/mmm", "property": "Bader charges", "method": {"name": "r²SCAN, with Bader's analysis of the density", "program": "our DFT code", "known_error": "In our tests on over 100 crystals, our DFT code's and VASP's mean charges of an element differed by 0.01 e in the median, and by about 0.3 e at most, in perchlorates, where our DFT code's match a calculation with all the electrons."}, "notes": ["Sites are numbered by element in the order of the structure's list, and are given only where an element's atoms differ by 0.05 e or more.", "A Bader charge is not an oxidation state: in a salt it's usually smaller, and in an alloy it also counts how the atoms share the space.", "Our own script averages the atoms' charges, and gives any maximum of the density on a bond between two like atoms of a non-metal or metalloid to those atoms.", "Electrons between the atoms, as in an electride, count as an atom's unless the density has a maximum there.", "The values leave out spin–orbit coupling.", "The remaining notes are on the crystal's structure and ground state.", "r²SCAN puts the magnetic metals Cr, Fe and Co too low in energy beside many of their compounds, so one that has been made can seem unstable, most of all where that element is among its competing phases.", "r²SCAN can give a metal moments that are too large, or that the real one lacks, and can choose the wrong order."], "structure": {"cell": {"a": 3.318, "c": 13.436}, "sites": [["Sc", "2g", 0, 0, 0.1124], ["Sc", "2g", 0, 0, 0.3705], ["Co", "1c", 0.5, 0.5, 0], ["Au", "1d", 0.5, 0.5, 0.5], ["Au", "2h", 0.5, 0.5, 0.2413]], "relaxed_in": "r²SCAN", "starting_structure": "a calculated one from the Alexandria database"}, "values": {"mean_charges_e": {"Sc": 1.6, "Co": -1.46, "Au": -1.65}, "charges_of_unlike_sites_e": {"Sc1": 1.54, "Sc2": 1.66}, "mean_basin_volumes_Å3": {"Sc": 11.0, "Co": 22.0, "Au": 27.3}}, "ground_state": {"method": "r²SCAN", "program": "our DFT code", "energy_above_hull_meV_per_atom": 10, "magnetic_order": "ferromagnetic"}, "run_times": {"this_property": ["Our DFT code, r²SCAN single point with Bader charges (8 atoms, 968 k-points, spin-polarised): 40 s on 16 vCPUs (AMD EPYC)."]}}